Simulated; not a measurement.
{"material": "TiCu on Ge(110)", "family": "metallic compounds on silicon and germanium", "design": {"semiconductor": "Ge", "face": "(110)", "contact": "TiCu"}, "name": "TiCu on Ge(110)", "semiconductor": "Ge", "semiconductor_face": "(110)", "contact": "TiCu", "contact_structure": "relaxed from COD 1524654", "contact_space_group": "P4/nmm", "spin": "none, so any magnetic order is left out", "terminating_element": null, "segregated_element": null, "method": "Periodic cells of alternating semiconductor and contact, each with two interfaces and its own orientation of the contact, which takes the strain. The learned potential PET-MAD chose each cell's endings and arrangement. Our DFT code then relaxed all but the semiconductor's middle in r²SCAN (PAW, 480 eV). A barrier joins r²SCAN's Fermi level to the bulk's HSE06 band edges through the electrostatic potential in that middle, with spin–orbit coupling in the valence edge. It and the interface energy are means of the cell's two interfaces. The interface energy is against the bulk semiconductor and the strained contact, whose strain energy is the learned potential's, at the chemical potentials given, which are in the middle of any range that is left free, and against the pure element for any added atoms. That with no reservoir has each cell at the potentials that favour it least, of those that the two crystals allow. A relaxation has settled once its forces are under 0.12 eV/Å and the next step promises under 0.03 eV, or once they are under 0.35 eV/Å and two steps have gained under 0.03 eV.", "check_against_measurements": {"summary": "This method failed its comparison with measurements on such contacts. Against published barriers of 12 compound contacts on Si and Ge, half of them sputtered nitrides and most with one reading, it was 0.30 eV off (root mean square). The difference between two contacts was 0.36 eV off, which is worse than the 0.26 eV of predicting none, and had the right sign in only 7 of 18 pairs that differ by 0.2 eV or more. Three of the nitrides, including the worst miss, had an amorphous layer at the interface, which the calculation lacks, but it fails without them too. SiGe and interface energies are unchecked. So these values are this method's, and aren't known to be a real contact's.", "properties": {}}, "known_limit": "In the comparison with measurements, six of the seven contacts on Ge whose electron barriers were calculated under 0.35 eV measure 0.49 to 0.60 eV. So a low calculated electron barrier on Ge, or a high one for holes, is probably not a real contact's.", "notes": ["every interface is clean and at 0 K; the search lets the outer 3 to 4 Å of each crystal mix, which for a reactive metal can take up most or all of the contact, as that may be only 11 Å thick", "the search is short and can miss the lowest arrangement, and the barriers have no image lowering or band bending", "the k-mesh is shifted to leave out the zone's centre, so states at a band's very edge aren't sampled; a negative barrier means that the Fermi level lies in the band, and its size is rough", "VASP supplied the band edges' small steps from the k-mesh to the true extrema, and the spin–orbit shift"], "caution": "Some of these results are doubtful; see the notes after them.", "electron_barrier_eV": 0.55, "hole_barrier_eV": 0.1, "hse06_band_gap_eV": 0.65, "interface_energy_J_per_m2": -0.33, "interface_energy_with_no_reservoir_J_per_m2": -0.07, "values_are": "means over the cells", "cells_without_a_result": 0, "barrier_standard_error_eV": 0.1, "barrier_standard_error_is": "from the 0.14 eV by which such a contact's cells usually scatter", "chemical_potentials_against_the_elements_eV": {"Ge": 0.0, "Ti": -0.15, "Cu": -0.15}, "cells": [{"contact_face": "(001)", "contact_strains_percent": [2.3, -3.5], "area_angstrom2": 113.9, "formula": "Cu48Ge125Ti73", "electron_barrier_eV": 0.53, "hole_barrier_eV": 0.12, "interface_energy_J_per_m2": -0.33, "depth_of_the_deepest_atom_whose_bonding_differs_from_the_bulks_angstrom": 4.3, "k_mesh": [4, 2, 1], "largest_force_eV_per_angstrom": 0.074, "relaxation_settled": true, "thickest_mixed_layer_angstrom": 3.6, "contact_atoms": 121, "contact_atoms_over_3.6_angstrom_from_the_semiconductors": 62, "structure_from_the_learned_potential": {"lattice_angstrom": [[-8.027, 5.676, 0.0], [-4.013, -11.351, 0.0], [0.707, 0.334, 39.292]], "species": ["Cu", "Cu", "Cu", "Cu", "Cu", "Cu", "Cu", "Cu", "Cu", "Cu", "Cu", "Cu", "Ti", "Ti", "Ti", "Ti", "Ti", "Ti", "Ti", "Ti", "Ti", "Ti", "Ti", "Ti", "Ge", "Ge", "Ge", "Ge", "Ge", "Ti", "Ti", "Ti", "Ge", "Ti", "Ge", "Ti", "Ti", "Ti", "Ti", "Ti", "Ti", "Ti", "Ge", "Ge", "Ge", "Ge", "Ge", "Ge", "Ge", "Ge", "Ti", "Ge", "Ge", "Ge", "Ge", "Ge", "Ge", "Ge", "Ge", "Ge", "Ge", "Ge", "Ge", "Ge", "Ge", "Ge", "Ge", "Ge", "Ge", "Ge", "Ge", "Ge", "Ge", "Ge", "Ge", "Ge", "Ge", "Ge", "Ge", "Ge", "Ge", "Ge", "Ge", "Ge", "Ge", "Ge", "Ge", "Ge", "Ge", "Ge", "Ge", "Ge", "Ge", "Ge", "Ge", "Ge", "Ge", "Ge", "Ge", "Ge", "Ge", "Ge", "Ge", "Ge", "Ge", "Ge", "Ge", "Ge", "Ge", "Ge", "Ge", "Ge", "Ge", "Ge", "Ge", "Ge", "Ge", "Ge", "Ge", "Ge", "Ge", "Ge", "Ge", "Ge", "Ge", "Ge", "Ge", "Ge", "Ge", "Ge", "Ge", "Ge", "Ge", "Ge", "Ge", "Ge", "Ge", "Ge", "Ge", "Ge", "Ge", "Ge", "Ge", "Ge", "Ge", "Ge", "Ge", "Ge", "Ti", "Ge", "Ti", "Ge", "Ge", "Ge", "Ge", "Ge", "Ti", "Ge", "Ti", "Ti", "Ge", "Ge", "Ti", "Ti", "Ti", "Ti", "Ti", "Ti", "Ti", "Ti", "Ge", "Ge", "Ge", "Ge", "Ti", "Ti", "Ti", "Ti", "Ti", "Ti", "Ti", "Ti", "Ti", "Ti", "Ti", "Ti", "Cu", "Cu", "Cu", "Cu", "Cu", "Cu", "Cu", "Cu", "Cu", "Cu", "Cu", "Cu", "Cu", "Cu", "Cu", "Cu", "Cu", "Cu", "Cu", "Cu", "Cu", "Cu", "Cu", "Cu", "Ti", "Ti", "Ti", "Ti", "Ti", "Ti", "Ti", "Ti", "Ti", "Ti", "Ti", "Ti", "Ti", "Ti", "Ti", "Ti", "Ti", "Ti", "Ti", "Ti", "Ti", "Ti", "Ti", "Ti", "Cu", "Cu", "Cu", "Cu", "Cu", "Cu", "Cu", "Cu", "Cu", "Cu", "Cu", "Cu"], "cartesian_positions_angstrom": [[-2.296, 1.118, -16.58], [-5.594, -7.618, -16.604], [-4.24, -4.529, -16.478], [-5.685, 1.897, -16.525], [-8.372, -6.388, -16.523], [-11.698, -5.674, -16.495], [-8.386, 3.131, -16.507], [-3.647, -1.775, -16.457], [-6.399, -0.78, -16.362], [-9.613, 0.023, -16.261], [-7.682, -3.731, -16.279], [-10.309, -2.611, -16.236], [-6.288, -5.774, -15.196], [-6.479, 3.843, -15.118], [-4.208, 0.308, -15.172], [-7.65, -8.397, -15.135], [-4.574, -9.394, -15.116], [-2.327, -3.306, -15.049], [-7.598, 1.193, -14.949], [-9.664, -4.89, -14.876], [-5.44, -2.884, -14.913], [-3.579, -6.302, -14.696], [-1.252, -0.623, -14.476], [-8.396, -1.837, -14.313], [-6.17, -0.592, -13.792], [-10.649, -2.865, -13.712], [-9.521, 0.435, -13.483], [-7.347, -4.146, -13.634], [-5.618, -7.648, -13.57], [-3.602, -1.454, -13.247], [-5.704, 2.147, -13.156], [-8.061, -6.795, -12.955], [-10.717, -6.45, -12.857], [-8.586, 2.863, -12.643], [-3.842, -4.05, -13.077], [-2.866, 1.449, -12.893], [-4.116, -9.942, -12.15], [-5.651, -5.472, -12.053], [-9.231, -4.309, -11.978], [-5.985, -2.466, -11.977], [-7.711, 0.171, -11.678], [-2.734, -6.9, -11.792], [-1.718, -0.612, -11.716], [-5.013, 0.11, -11.541], [-5.68, -8.022, -11.062], [-8.234, -8.688, -10.975], [-8.406, -2.104, -11.113], [-1.788, -4.243, -10.135], [-6.886, 2.134, -10.442], [-3.424, -2.384, -10.78], [-10.049, -6.848, -10.345], [-7.651, -5.891, -10.327], [-10.66, -4.061, -9.913], [-5.874, -4.054, -9.905], [-3.935, -5.648, -9.875], [-0.916, 0.591, -9.558], [-8.022, -1.251, -8.302], [-5.977, -8.685, -8.184], [-1.951, -2.891, -7.996], [-7.97, -7.121, -8.102], [-6.108, 2.891, -8.071], [-8.104, 4.384, -8.078], [-3.944, -1.397, -8.227], [-4.05, -7.126, -7.934], [-10.019, -2.748, -7.944], [-6.032, -2.71, -7.902], [-6.02, -4.257, -6.02], [-6.02, 1.419, -6.02], [-2.007, -4.257, -6.02], [-2.007, 1.419, -6.02], [-10.033, -4.257, -6.02], [-4.013, 0.0, -6.02], [-8.027, -5.676, -6.02], [0.0, 0.0, -6.02], [-4.013, -5.676, -6.02], [-8.027, 0.0, -6.02], [-4.013, -1.419, -4.013], [-8.027, -7.095, -4.013], [-8.027, 4.257, -4.013], [-4.013, -7.095, -4.013], [-8.027, -1.419, -4.013], [-6.02, -8.514, -4.013], [-6.02, -2.838, -4.013], [-10.033, -2.838, -4.013], [-2.007, -2.838, -4.013], [-6.02, 2.838, -4.013], [-2.007, 1.419, -2.007], [-6.02, -4.257, -2.007], [-10.033, -4.257, -2.007], [-2.007, -4.257, -2.007], [-6.02, 1.419, -2.007], [-4.013, -5.676, -2.007], [-4.013, 0.0, -2.007], [-8.027, 0.0, -2.007], [0.0, 0.0, -2.007], [-8.027, -5.676, -2.007], [-4.013, -7.095, 0.0], [-4.013, -1.419, 0.0], [-8.027, -1.419, 0.0], [-8.027, 4.257, 0.0], [-8.027, -7.095, 0.0], [-2.007, -2.838, 0.0], [-6.02, -8.514, 0.0], [-6.02, 2.838, 0.0], [-10.033, -2.838, 0.0], [-6.02, -2.838, 0.0], [-2.007, -4.257, 2.007], [-2.007, 1.419, 2.007], [-6.02, 1.419, 2.007], [-10.033, -4.257, 2.007], [-6.02, -4.257, 2.007], [0.0, 0.0, 2.007], [-4.013, -5.676, 2.007], [-8.027, -5.676, 2.007], [-8.027, 0.0, 2.007], [-4.013, 0.0, 2.007], [-8.027, 4.257, 4.013], [-4.013, -7.095, 4.013], [-8.027, -7.095, 4.013], [-8.027, -1.419, 4.013], [-4.013, -1.419, 4.013], [-10.033, -2.838, 4.013], [-2.007, -2.838, 4.013], [-6.02, -2.838, 4.013], [-6.02, 2.838, 4.013], [-6.02, -8.514, 4.013], [-10.033, -4.257, 6.02], [-2.007, -4.257, 6.02], [-6.02, -4.257, 6.02], [-6.02, 1.419, 6.02], [-2.007, 1.419, 6.02], [-8.027, 0.0, 6.02], [0.0, 0.0, 6.02], [-4.013, 0.0, 6.02], [-8.027, -5.676, 6.02], [-4.013, -5.676, 6.02], [-8.162, 4.309, 7.963], [-4.075, -7.349, 7.942], [-10.005, -8.217, 7.736], [-5.971, -2.723, 7.964], [-8.043, -1.331, 8.138], [-1.984, 2.441, 8.267], [-4.028, -1.207, 8.152], [-2.294, -3.024, 8.239], [-7.731, -7.083, 8.056], [-9.943, -2.878, 8.024], [-6.577, 1.442, 9.454], [0.154, 0.14, 9.943], [-0.512, -2.689, 10.176], [-4.908, -3.796, 9.919], [-5.92, 4.097, 10.238], [-9.699, -4.331, 9.995], [-3.995, -6.362, 10.15], [-8.429, 0.052, 10.268], [-4.427, 1.865, 10.386], [-7.637, -5.992, 10.283], [-5.483, -0.704, 10.431], [-5.303, -8.042, 11.596], [-2.114, 0.976, 10.722], [-2.606, -4.38, 10.981], [-2.741, -1.575, 10.984], [-6.852, -3.194, 11.356], [-0.333, -0.68, 12.401], [-5.677, -5.413, 12.133], [-6.79, 1.738, 12.288], [-3.229, -9.292, 12.085], [-8.772, -4.684, 12.44], [-3.665, 3.463, 12.205], [-8.036, -1.343, 12.432], [-4.631, -2.436, 12.429], [-1.445, -3.074, 12.818], [-4.15, 0.645, 12.642], [-5.903, 4.255, 12.974], [-2.786, -6.474, 12.728], [-1.712, 1.472, 13.806], [-2.785, -1.205, 14.137], [-6.743, -3.407, 14.067], [-5.9, -0.474, 14.124], [-8.86, 0.441, 14.211], [-3.659, -4.302, 14.065], [-4.899, -7.253, 14.168], [-10.878, -5.145, 14.392], [-9.738, -2.53, 14.274], [-7.691, -6.229, 14.36], [-7.739, 3.321, 14.534], [-4.915, 2.308, 14.477], [-4.774, -2.431, 15.502], [-7.728, -1.434, 15.612], [-3.58, 0.575, 15.735], [-5.586, -5.17, 15.588], [-2.945, -6.282, 15.654], [-3.79, -8.907, 15.715], [-2.834, 3.115, 15.69], [-8.773, -4.378, 15.707], [-0.915, -0.418, 15.676], [-1.765, -3.248, 15.699], [-6.947, 1.266, 15.785], [-5.664, 4.364, 15.853], [-6.777, -3.365, 16.855], [-3.697, -4.233, 16.911], [-8.973, 0.364, 16.891], [-7.574, -6.151, 16.969], [-4.949, -7.13, 16.957], [-9.716, -2.368, 16.924], [-4.909, 2.285, 17.038], [-1.645, 1.466, 17.017], [-10.914, -5.2, 17.01], [-5.628, -0.498, 16.858], [-2.89, -1.476, 16.935], [-7.721, 3.353, 17.047], [-8.776, -4.279, 18.381], [-5.728, -5.17, 18.42], [-2.819, -6.194, 18.391], [-5.736, 4.274, 18.434], [-6.835, -8.084, 18.433], [-3.726, -8.955, 18.422], [-6.859, 1.333, 18.416], [-3.769, 0.443, 18.427], [-0.824, -0.513, 18.415], [-7.74, -1.432, 18.351], [-4.815, -2.408, 18.397], [-1.745, -3.346, 18.407], [-6.842, -3.313, 20.185], [-3.72, -4.276, 20.142], [-8.851, 0.395, 20.176], [-7.733, -6.11, 20.132], [-4.803, -7.116, 20.129], [-9.712, -2.351, 20.146], [-4.867, 2.313, 20.11], [-1.716, 1.421, 20.112], [-10.828, -5.236, 20.109], [-5.779, -0.496, 20.186], [-2.837, -1.499, 20.148], [-7.751, 3.306, 20.122], [-8.969, -4.283, 21.67], [-5.649, -5.111, 21.565], [-2.843, -6.274, 21.704], [-5.631, 4.308, 21.537], [-6.966, -8.136, 21.534], [-3.537, -8.951, 21.55], [-6.984, 1.33, 21.641], [-3.676, 0.52, 21.515], [-0.947, -0.575, 21.585], [-7.68, -1.376, 21.761], [-4.936, -2.477, 21.675], [-1.601, -3.283, 21.603]]}, "structure_relaxed_in_r2scan": {"lattice_angstrom": [[-8.027, 5.676, 0.0], [-4.013, -11.351, 0.0], [0.732, 0.023, 39.36]], "species": ["Cu", "Cu", "Cu", "Cu", "Cu", "Cu", "Cu", "Cu", "Cu", "Cu", "Cu", "Cu", "Ti", "Ti", "Ti", "Ti", "Ti", "Ti", "Ti", "Ti", "Ti", "Ti", "Ti", "Ti", "Ge", "Ge", "Ge", "Ge", "Ge", "Ti", "Ti", "Ti", "Ge", "Ti", "Ge", "Ti", "Ti", "Ti", "Ti", "Ti", "Ti", "Ti", "Ge", "Ge", "Ge", "Ge", "Ge", "Ge", "Ge", "Ge", "Ti", "Ge", "Ge", "Ge", "Ge", "Ge", "Ge", "Ge", "Ge", "Ge", "Ge", "Ge", "Ge", "Ge", "Ge", "Ge", "Ge", "Ge", "Ge", "Ge", "Ge", "Ge", "Ge", "Ge", "Ge", "Ge", "Ge", "Ge", "Ge", "Ge", "Ge", "Ge", "Ge", "Ge", "Ge", "Ge", "Ge", "Ge", "Ge", "Ge", "Ge", "Ge", "Ge", "Ge", "Ge", "Ge", "Ge", "Ge", "Ge", "Ge", "Ge", "Ge", "Ge", "Ge", "Ge", "Ge", "Ge", "Ge", "Ge", "Ge", "Ge", "Ge", "Ge", "Ge", "Ge", "Ge", "Ge", "Ge", "Ge", "Ge", "Ge", "Ge", "Ge", "Ge", "Ge", "Ge", "Ge", "Ge", "Ge", "Ge", "Ge", "Ge", "Ge", "Ge", "Ge", "Ge", "Ge", "Ge", "Ge", "Ge", "Ge", "Ge", "Ge", "Ge", "Ge", "Ge", "Ge", "Ge", "Ti", "Ge", "Ti", "Ge", "Ge", "Ge", "Ge", "Ge", "Ti", "Ge", "Ti", "Ti", "Ge", "Ge", "Ti", "Ti", "Ti", "Ti", "Ti", "Ti", "Ti", "Ti", "Ge", "Ge", "Ge", "Ge", "Ti", "Ti", "Ti", "Ti", "Ti", "Ti", "Ti", "Ti", "Ti", "Ti", "Ti", "Ti", "Cu", "Cu", "Cu", "Cu", "Cu", "Cu", "Cu", "Cu", "Cu", "Cu", "Cu", "Cu", "Cu", "Cu", "Cu", "Cu", "Cu", "Cu", "Cu", "Cu", "Cu", "Cu", "Cu", "Cu", "Ti", "Ti", "Ti", "Ti", "Ti", "Ti", "Ti", "Ti", "Ti", "Ti", "Ti", "Ti", "Ti", "Ti", "Ti", "Ti", "Ti", "Ti", "Ti", "Ti", "Ti", "Ti", "Ti", "Ti", "Cu", "Cu", "Cu", "Cu", "Cu", "Cu", "Cu", "Cu", "Cu", "Cu", "Cu", "Cu"], "cartesian_positions_angstrom": [[-2.265, 1.437, -16.585], [-5.508, -7.292, -16.6], [-4.235, -4.252, -16.511], [-5.573, 2.234, -16.534], [-8.403, -6.095, -16.515], [-11.595, -5.358, -16.53], [-8.331, 3.381, -16.546], [-3.655, -1.513, -16.534], [-6.378, -0.534, -16.403], [-9.546, 0.358, -16.342], [-7.617, -3.446, -16.316], [-10.311, -2.352, -16.272], [-6.286, -5.442, -15.188], [-6.465, 4.184, -15.107], [-4.13, 0.532, -15.209], [-7.617, -8.098, -15.151], [-4.475, -9.134, -15.122], [-2.301, -2.961, -15.13], [-7.481, 1.476, -15.048], [-9.626, -4.562, -14.817], [-5.41, -2.594, -14.948], [-3.533, -6.066, -14.837], [-1.204, -0.33, -14.506], [-8.37, -1.529, -14.54], [-6.111, -0.33, -13.831], [-10.607, -2.5, -13.63], [-9.476, 0.748, -13.707], [-7.338, -3.815, -13.6], [-5.555, -7.373, -13.635], [-3.571, -1.22, -13.26], [-5.62, 2.392, -13.239], [-7.942, -6.556, -12.88], [-10.543, -6.176, -12.798], [-8.449, 3.19, -12.831], [-3.82, -3.835, -13.174], [-2.786, 1.717, -12.974], [-4.02, -9.732, -12.155], [-5.651, -5.214, -12.114], [-9.173, -3.867, -11.905], [-5.988, -2.196, -11.98], [-7.709, 0.444, -11.909], [-2.457, -6.378, -11.788], [-1.671, -0.385, -11.738], [-4.99, 0.37, -11.504], [-5.575, -7.765, -11.112], [-8.156, -8.516, -11.004], [-8.271, -1.7, -10.713], [-1.786, -4.088, -10.26], [-6.957, 2.327, -10.581], [-3.425, -2.141, -10.774], [-9.935, -6.78, -10.275], [-7.605, -5.69, -10.318], [-10.584, -4.153, -9.844], [-5.779, -3.864, -9.928], [-3.972, -5.572, -9.896], [-0.907, 0.706, -9.556], [-8.063, -1.415, -8.154], [-5.988, -8.651, -8.142], [-1.923, -2.928, -8.027], [-7.948, -7.056, -8.122], [-6.11, 2.973, -8.099], [-8.153, 4.44, -8.113], [-3.897, -1.41, -8.185], [-4.069, -7.092, -7.963], [-10.088, -2.791, -7.91], [-5.992, -2.695, -7.853], [-6.02, -4.257, -6.02], [-6.02, 1.419, -6.02], [-2.007, -4.257, -6.02], [-2.007, 1.419, -6.02], [-10.033, -4.257, -6.02], [-4.013, 0.0, -6.02], [-8.027, -5.676, -6.02], [0.0, 0.0, -6.02], [-4.013, -5.676, -6.02], [-8.027, 0.0, -6.02], [-4.013, -1.419, -4.013], [-8.027, -7.095, -4.013], [-8.027, 4.257, -4.013], [-4.013, -7.095, -4.013], [-8.027, -1.419, -4.013], [-6.02, -8.514, -4.013], [-6.02, -2.838, -4.013], [-10.033, -2.838, -4.013], [-2.007, -2.838, -4.013], [-6.02, 2.838, -4.013], [-2.007, 1.419, -2.007], [-6.02, -4.257, -2.007], [-10.033, -4.257, -2.007], [-2.007, -4.257, -2.007], [-6.02, 1.419, -2.007], [-4.013, -5.676, -2.007], [-4.013, 0.0, -2.007], [-8.027, 0.0, -2.007], [0.0, 0.0, -2.007], [-8.027, -5.676, -2.007], [-4.013, -7.095, 0.0], [-4.013, -1.419, 0.0], [-8.027, -1.419, 0.0], [-8.027, 4.257, 0.0], [-8.027, -7.095, 0.0], [-2.007, -2.838, 0.0], [-6.02, -8.514, 0.0], [-6.02, 2.838, 0.0], [-10.033, -2.838, 0.0], [-6.02, -2.838, 0.0], [-2.007, -4.257, 2.007], [-2.007, 1.419, 2.007], [-6.02, 1.419, 2.007], [-10.033, -4.257, 2.007], [-6.02, -4.257, 2.007], [0.0, 0.0, 2.007], [-4.013, -5.676, 2.007], [-8.027, -5.676, 2.007], [-8.027, 0.0, 2.007], [-4.013, 0.0, 2.007], [-8.027, 4.257, 4.013], [-4.013, -7.095, 4.013], [-8.027, -7.095, 4.013], [-8.027, -1.419, 4.013], [-4.013, -1.419, 4.013], [-10.033, -2.838, 4.013], [-2.007, -2.838, 4.013], [-6.02, -2.838, 4.013], [-6.02, 2.838, 4.013], [-6.02, -8.514, 4.013], [-10.033, -4.257, 6.02], [-2.007, -4.257, 6.02], [-6.02, -4.257, 6.02], [-6.02, 1.419, 6.02], [-2.007, 1.419, 6.02], [-8.027, 0.0, 6.02], [0.0, 0.0, 6.02], [-4.013, 0.0, 6.02], [-8.027, -5.676, 6.02], [-4.013, -5.676, 6.02], [-8.159, 4.29, 7.952], [-4.091, -7.325, 7.933], [-9.985, -8.224, 7.741], [-5.931, -2.742, 7.97], [-8.038, -1.366, 8.086], [-1.97, 2.442, 8.271], [-4.009, -1.201, 8.163], [-2.288, -3.047, 8.27], [-7.709, -7.087, 8.036], [-9.962, -2.87, 8.008], [-6.541, 1.465, 9.502], [0.195, 0.158, 9.949], [-0.48, -2.601, 10.197], [-4.881, -3.782, 9.973], [-5.914, 4.097, 10.211], [-9.674, -4.3, 9.989], [-3.96, -6.318, 10.138], [-8.398, 0.026, 10.163], [-4.403, 1.831, 10.443], [-7.627, -5.956, 10.246], [-5.391, -0.669, 10.508], [-5.228, -8.008, 11.6], [-2.039, 1.07, 10.658], [-2.557, -4.395, 10.985], [-2.69, -1.465, 11.118], [-6.788, -3.163, 11.429], [-0.296, -0.672, 12.444], [-5.635, -5.406, 12.171], [-6.703, 1.709, 12.306], [-3.18, -9.277, 12.132], [-8.73, -4.692, 12.435], [-3.607, 3.479, 12.167], [-8.063, -1.329, 12.393], [-4.552, -2.437, 12.508], [-1.38, -3.111, 12.819], [-4.027, 0.627, 12.69], [-5.843, 4.236, 12.947], [-2.74, -6.445, 12.772], [-1.657, 1.447, 13.88], [-2.68, -1.259, 14.184], [-6.676, -3.422, 14.094], [-5.874, -0.466, 14.117], [-8.776, 0.443, 14.246], [-3.617, -4.316, 14.091], [-4.814, -7.261, 14.187], [-10.771, -5.168, 14.395], [-9.69, -2.547, 14.285], [-7.697, -6.262, 14.357], [-7.655, 3.273, 14.52], [-4.843, 2.336, 14.496], [-4.683, -2.397, 15.506], [-7.707, -1.484, 15.622], [-3.639, 0.495, 15.729], [-5.596, -5.23, 15.597], [-2.832, -6.27, 15.672], [-3.774, -8.982, 15.722], [-2.729, 3.141, 15.707], [-8.643, -4.338, 15.72], [-0.767, -0.439, 15.684], [-1.723, -3.29, 15.732], [-6.832, 1.268, 15.81], [-5.654, 4.319, 15.875], [-6.652, -3.352, 16.885], [-3.697, -4.259, 16.913], [-8.844, 0.367, 16.934], [-7.589, -6.19, 17.003], [-4.817, -7.135, 16.972], [-9.714, -2.414, 16.953], [-4.786, 2.298, 17.07], [-1.674, 1.388, 16.986], [-10.78, -5.198, 17.037], [-5.64, -0.554, 16.905], [-2.773, -1.471, 16.959], [-7.693, 3.31, 17.064], [-8.703, -4.289, 18.415], [-5.686, -5.202, 18.445], [-2.742, -6.198, 18.409], [-5.686, 4.249, 18.468], [-6.742, -8.091, 18.459], [-3.698, -8.988, 18.44], [-6.77, 1.332, 18.457], [-3.719, 0.414, 18.454], [-0.743, -0.52, 18.432], [-7.695, -1.461, 18.385], [-4.731, -2.428, 18.435], [-1.702, -3.365, 18.435], [-6.77, -3.335, 20.193], [-3.669, -4.309, 20.159], [-8.758, 0.38, 20.175], [-7.693, -6.134, 20.156], [-4.724, -7.128, 20.143], [-9.675, -2.375, 20.146], [-4.768, 2.306, 20.135], [-1.664, 1.383, 20.143], [-10.758, -5.244, 20.133], [-5.733, -0.529, 20.192], [-2.754, -1.499, 20.157], [-7.711, 3.29, 20.143], [-8.864, -4.274, 21.704], [-5.63, -5.17, 21.61], [-2.741, -6.27, 21.718], [-5.609, 4.261, 21.564], [-6.831, -8.108, 21.567], [-3.518, -8.979, 21.58], [-6.835, 1.323, 21.638], [-3.659, 0.481, 21.55], [-0.869, -0.585, 21.693], [-7.658, -1.418, 21.795], [-4.858, -2.505, 21.68], [-1.584, -3.321, 21.61]]}}, {"contact_face": "(001)", "contact_strains_percent": [5.7, -0.4], "area_angstrom2": 91.1, "formula": "Cu36Ge102Ti55", "electron_barrier_eV": 0.58, "hole_barrier_eV": 0.07, "interface_energy_J_per_m2": -0.33, "rough_electron_barriers_at_the_semiconductors_upper_and_lower_faces_from_the_field_in_its_middle_eV": [0.38, 0.78], "depth_of_the_deepest_atom_whose_bonding_differs_from_the_bulks_angstrom": 3.9, "k_mesh": [4, 2, 1], "largest_force_eV_per_angstrom": 0.066, "relaxation_settled": true, "thickest_mixed_layer_angstrom": 3.4, "contact_atoms": 91, "contact_atoms_over_3.6_angstrom_from_the_semiconductors": 44, "structure_from_the_learned_potential": {"lattice_angstrom": [[4.013, 5.676, 0.0], [-12.04, 5.676, 0.0], [-2.875, -1.792, 38.865]], "species": ["Cu", "Cu", "Cu", "Cu", "Cu", "Cu", "Cu", "Cu", "Cu", "Ti", "Ti", "Ti", "Ti", "Ti", "Ti", "Ti", "Ti", "Ti", "Ge", "Ge", "Ge", "Ti", "Ge", "Ge", "Ti", "Ti", "Ge", "Ti", "Ti", "Ti", "Ti", "Ge", "Ti", "Ge", "Ge", "Ge", "Ge", "Ge", "Ti", "Ge", "Ge", "Ge", "Ge", "Ge", "Ge", "Ge", "Ge", "Ge", "Ge", "Ge", "Ge", "Ge", "Ge", "Ge", "Ge", "Ge", "Ge", "Ge", "Ge", "Ge", "Ge", "Ge", "Ge", "Ge", "Ge", "Ge", "Ge", "Ge", "Ge", "Ge", "Ge", "Ge", "Ge", "Ge", "Ge", "Ge", "Ge", "Ge", "Ge", "Ge", "Ge", "Ge", "Ge", "Ge", "Ge", "Ge", "Ge", "Ge", "Ge", "Ge", "Ge", "Ge", "Ge", "Ge", "Ge", "Ge", "Ge", "Ge", "Ge", "Ge", "Ge", "Ge", "Ge", "Ge", "Ge", "Ge", "Ge", "Ge", "Ge", "Ge", "Ge", "Ge", "Ge", "Ge", "Ge", "Ge", "Ge", "Ge", "Ge", "Ge", "Ti", "Ti", "Ge", "Ti", "Ti", "Ti", "Ge", "Ge", "Ge", "Ti", "Ti", "Ti", "Ge", "Ti", "Ge", "Ge", "Ti", "Ge", "Ge", "Ti", "Ti", "Ti", "Ti", "Ti", "Ti", "Ti", "Ti", "Ti", "Cu", "Cu", "Cu", "Cu", "Cu", "Cu", "Cu", "Cu", "Cu", "Cu", "Cu", "Cu", "Cu", "Cu", "Cu", "Cu", "Cu", "Cu", "Ti", "Ti", "Ti", "Ti", "Ti", "Ti", "Ti", "Ti", "Ti", "Ti", "Ti", "Ti", "Ti", "Ti", "Ti", "Ti", "Ti", "Ti", "Cu", "Cu", "Cu", "Cu", "Cu", "Cu", "Cu", "Cu", "Cu"], "cartesian_positions_angstrom": [[2.193, 6.393, -16.29], [-4.496, 4.446, -16.436], [-7.758, 5.494, -16.347], [-7.062, 8.476, -16.266], [-1.184, 7.489, -16.337], [-1.884, 4.317, -16.278], [-4.415, 8.279, -16.237], [-11.043, 6.43, -16.185], [1.627, 3.597, -16.123], [-3.242, 6.166, -15.206], [-0.044, 5.503, -15.077], [-0.486, 2.539, -14.911], [-6.007, 6.577, -14.857], [-8.879, 7.472, -14.747], [-6.387, 3.7, -14.926], [-5.571, 10.207, -14.881], [-8.328, 10.403, -14.478], [-3.39, 2.971, -14.387], [1.875, 6.402, -13.828], [-1.537, 7.289, -13.748], [-10.861, 6.751, -13.398], [1.338, 3.793, -13.252], [-4.435, 5.209, -13.22], [-6.823, 8.453, -13.404], [-1.645, 4.659, -13.05], [-4.212, 7.967, -13.045], [-7.726, 5.036, -13.181], [-0.863, 1.84, -11.993], [0.17, 6.529, -11.906], [-5.899, 3.612, -11.887], [-6.021, 10.492, -11.879], [3.489, 3.925, -11.819], [-10.063, 7.573, -10.856], [-3.252, 3.367, -11.508], [-2.378, 6.803, -11.356], [0.088, 3.995, -11.074], [-5.775, 7.94, -10.628], [-7.598, 5.95, -10.656], [-4.453, 5.641, -10.474], [-11.77, 5.766, -10.001], [-2.109, 1.395, -9.816], [-0.229, 5.845, -9.407], [-6.05, 3.759, -9.224], [-2.414, 6.955, -8.709], [-9.953, 8.299, -8.244], [-5.922, 8.617, -8.173], [-8.118, 4.663, -8.28], [-8.038, 9.938, -8.041], [-3.846, 4.54, -8.155], [-2.021, 2.902, -7.922], [0.141, 4.066, -7.835], [-6.02, 7.095, -6.02], [-2.007, 7.095, -6.02], [-10.033, 7.095, -6.02], [-2.007, 1.419, -6.02], [-8.027, 5.676, -6.02], [-4.013, 5.676, -6.02], [0.0, 0.0, -6.02], [0.0, 5.676, -6.02], [-8.027, 4.257, -4.013], [-4.013, 4.257, -4.013], [-8.027, 9.932, -4.013], [0.0, 4.257, -4.013], [-6.02, 8.514, -4.013], [-6.02, 2.838, -4.013], [2.007, 2.838, -4.013], [-2.007, 2.838, -4.013], [-6.02, 7.095, -2.007], [-2.007, 7.095, -2.007], [-10.033, 7.095, -2.007], [-2.007, 1.419, -2.007], [-8.027, 5.676, -2.007], [-4.013, 5.676, -2.007], [0.0, 0.0, -2.007], [0.0, 5.676, -2.007], [-8.027, 4.257, 0.0], [-4.013, 4.257, 0.0], [-8.027, 9.932, 0.0], [0.0, 4.257, 0.0], [-6.02, 8.514, 0.0], [-6.02, 2.838, 0.0], [2.007, 2.838, 0.0], [-2.007, 2.838, 0.0], [-6.02, 7.095, 2.007], [-2.007, 7.095, 2.007], [-10.033, 7.095, 2.007], [-2.007, 1.419, 2.007], [-8.027, 5.676, 2.007], [-4.013, 5.676, 2.007], [0.0, 0.0, 2.007], [0.0, 5.676, 2.007], [-8.027, 4.257, 4.013], [-4.013, 4.257, 4.013], [-8.027, 9.932, 4.013], [0.0, 4.257, 4.013], [-6.02, 8.514, 4.013], [-6.02, 2.838, 4.013], [2.007, 2.838, 4.013], [-2.007, 2.838, 4.013], [-6.02, 7.095, 6.02], [-2.007, 7.095, 6.02], [-10.033, 7.095, 6.02], [-2.007, 1.419, 6.02], [-8.027, 5.676, 6.02], [-4.013, 5.676, 6.02], [0.0, 0.0, 6.02], [0.0, 5.676, 6.02], [1.949, 2.702, 8.049], [-3.807, 9.849, 7.992], [-5.065, 2.318, 8.048], [-8.825, 10.496, 8.273], [-9.326, 4.797, 9.803], [-2.514, 2.499, 8.147], [-3.441, 4.84, 8.26], [0.396, 5.143, 8.521], [-5.698, 4.243, 9.47], [-5.392, 7.718, 8.388], [-0.055, 2.545, 9.598], [-1.844, 6.357, 9.666], [-7.356, 8.729, 9.741], [4.372, 5.465, 10.491], [-0.398, 4.774, 11.083], [-9.584, 7.175, 10.432], [-2.077, 0.99, 10.264], [-4.286, 6.32, 10.362], [-7.072, 6.206, 10.474], [-4.122, 2.403, 11.134], [-7.758, 3.12, 11.283], [2.137, 4.331, 11.349], [0.764, 2.233, 12.245], [-2.044, 7.055, 12.467], [-8.259, 8.306, 12.39], [-1.735, 2.746, 12.26], [-9.133, 5.192, 12.438], [-3.132, 4.736, 12.201], [-5.655, 7.395, 12.445], [-5.776, 4.459, 12.288], [-7.72, 11.021, 13.129], [0.553, 6.242, 13.081], [-4.246, 2.924, 14.077], [-3.537, 8.811, 14.053], [2.016, 4.271, 14.132], [-7.2, 6.263, 14.161], [-1.235, 4.642, 14.131], [-10.021, 6.874, 14.436], [-1.231, 1.444, 14.369], [-6.455, 9.118, 14.398], [-4.075, 5.917, 14.177], [-2.015, 6.882, 15.407], [-5.887, 4.552, 15.537], [-8.771, 4.851, 15.651], [0.608, 6.407, 15.626], [-8.533, 8.423, 15.675], [0.434, 2.955, 15.635], [-11.88, 5.318, 15.726], [-5.239, 7.361, 15.759], [-2.46, 3.263, 15.797], [-3.401, 8.645, 16.803], [-3.774, 5.368, 16.732], [-4.618, 2.669, 16.827], [-6.542, 9.257, 16.978], [-7.282, 6.472, 16.845], [2.062, 4.53, 16.83], [-10.169, 6.766, 16.955], [-0.855, 4.842, 16.848], [-1.194, 1.515, 16.946], [-8.817, 4.911, 18.267], [-5.266, 7.416, 18.27], [-5.805, 4.456, 18.194], [0.064, -0.171, 18.331], [-8.524, 8.227, 18.297], [0.839, 6.284, 18.275], [0.5, 2.994, 18.285], [-2.152, 6.746, 18.17], [-2.614, 3.581, 18.311], [-3.463, 8.63, 19.875], [-3.935, 5.566, 19.919], [-4.56, 2.468, 19.933], [-6.607, 9.363, 19.959], [-7.178, 6.314, 19.942], [2.169, 4.423, 20.023], [-10.149, 6.756, 19.996], [-0.808, 4.832, 19.962], [-1.267, 1.763, 20.041], [-8.637, 4.727, 21.381], [-5.365, 7.466, 21.285], [-5.87, 4.481, 21.191], [0.077, -0.089, 21.441], [-8.569, 8.348, 21.344], [0.765, 6.424, 21.37], [0.71, 2.831, 21.518], [-2.008, 6.482, 21.446], [-2.715, 3.626, 21.291]]}, "structure_relaxed_in_r2scan": {"lattice_angstrom": [[4.013, 5.676, 0.0], [-12.04, 5.676, 0.0], [-2.869, -1.826, 38.859]], "species": ["Cu", "Cu", "Cu", "Cu", "Cu", "Cu", "Cu", "Cu", "Cu", "Ti", "Ti", "Ti", "Ti", "Ti", "Ti", "Ti", "Ti", "Ti", "Ge", "Ge", "Ge", "Ti", "Ge", "Ge", "Ti", "Ti", "Ge", "Ti", "Ti", "Ti", "Ti", "Ge", "Ti", "Ge", "Ge", "Ge", "Ge", "Ge", "Ti", "Ge", "Ge", "Ge", "Ge", "Ge", "Ge", "Ge", "Ge", "Ge", "Ge", "Ge", "Ge", "Ge", "Ge", "Ge", "Ge", "Ge", "Ge", "Ge", "Ge", "Ge", "Ge", "Ge", "Ge", "Ge", "Ge", "Ge", "Ge", "Ge", "Ge", "Ge", "Ge", "Ge", "Ge", "Ge", "Ge", "Ge", "Ge", "Ge", "Ge", "Ge", "Ge", "Ge", "Ge", "Ge", "Ge", "Ge", "Ge", "Ge", "Ge", "Ge", "Ge", "Ge", "Ge", "Ge", "Ge", "Ge", "Ge", "Ge", "Ge", "Ge", "Ge", "Ge", "Ge", "Ge", "Ge", "Ge", "Ge", "Ge", "Ge", "Ge", "Ge", "Ge", "Ge", "Ge", "Ge", "Ge", "Ge", "Ge", "Ge", "Ge", "Ti", "Ti", "Ge", "Ti", "Ti", "Ti", "Ge", "Ge", "Ge", "Ti", "Ti", "Ti", "Ge", "Ti", "Ge", "Ge", "Ti", "Ge", "Ge", "Ti", "Ti", "Ti", "Ti", "Ti", "Ti", "Ti", "Ti", "Ti", "Cu", "Cu", "Cu", "Cu", "Cu", "Cu", "Cu", "Cu", "Cu", "Cu", "Cu", "Cu", "Cu", "Cu", "Cu", "Cu", "Cu", "Cu", "Ti", "Ti", "Ti", "Ti", "Ti", "Ti", "Ti", "Ti", "Ti", "Ti", "Ti", "Ti", "Ti", "Ti", "Ti", "Ti", "Ti", "Ti", "Cu", "Cu", "Cu", "Cu", "Cu", "Cu", "Cu", "Cu", "Cu"], "cartesian_positions_angstrom": [[2.206, 6.397, -16.29], [-4.518, 4.463, -16.44], [-7.768, 5.559, -16.341], [-7.07, 8.492, -16.24], [-1.253, 7.541, -16.326], [-1.868, 4.345, -16.287], [-4.378, 8.27, -16.206], [-11.021, 6.431, -16.161], [1.637, 3.603, -16.086], [-3.246, 6.147, -15.201], [-0.026, 5.544, -15.113], [-0.538, 2.564, -14.904], [-5.993, 6.572, -14.847], [-8.915, 7.456, -14.707], [-6.395, 3.76, -14.868], [-5.495, 10.204, -14.839], [-8.34, 10.423, -14.534], [-3.44, 3.016, -14.341], [1.872, 6.419, -13.802], [-1.534, 7.284, -13.759], [-10.94, 6.768, -13.379], [1.277, 3.813, -13.283], [-4.422, 5.245, -13.152], [-6.843, 8.455, -13.43], [-1.634, 4.675, -13.093], [-4.221, 7.963, -12.998], [-7.723, 5.038, -13.026], [-0.96, 1.998, -12.005], [0.172, 6.562, -11.91], [-5.808, 3.539, -11.894], [-6.107, 10.467, -11.927], [3.437, 3.864, -11.907], [-10.189, 7.595, -10.825], [-3.222, 3.427, -11.449], [-2.353, 6.774, -11.332], [0.086, 4.056, -11.069], [-5.785, 7.98, -10.644], [-7.893, 6.184, -10.582], [-4.443, 5.72, -10.423], [-11.836, 5.73, -10.035], [-2.088, 1.38, -9.802], [-0.178, 5.855, -9.376], [-5.972, 3.743, -9.236], [-2.287, 7.004, -8.66], [-9.946, 8.283, -8.228], [-5.893, 8.643, -8.173], [-8.049, 4.676, -8.324], [-8.045, 9.918, -8.04], [-3.839, 4.52, -8.139], [-2.006, 2.898, -7.916], [0.149, 4.057, -7.805], [-6.02, 7.095, -6.02], [-2.007, 7.095, -6.02], [-10.033, 7.095, -6.02], [-2.007, 1.419, -6.02], [-8.027, 5.676, -6.02], [-4.013, 5.676, -6.02], [0.0, 0.0, -6.02], [0.0, 5.676, -6.02], [-8.027, 4.257, -4.013], [-4.013, 4.257, -4.013], [-8.027, 9.932, -4.013], [0.0, 4.257, -4.013], [-6.02, 8.514, -4.013], [-6.02, 2.838, -4.013], [2.007, 2.838, -4.013], [-2.007, 2.838, -4.013], [-6.02, 7.095, -2.007], [-2.007, 7.095, -2.007], [-10.033, 7.095, -2.007], [-2.007, 1.419, -2.007], [-8.027, 5.676, -2.007], [-4.013, 5.676, -2.007], [0.0, 0.0, -2.007], [0.0, 5.676, -2.007], [-8.027, 4.257, 0.0], [-4.013, 4.257, 0.0], [-8.027, 9.932, 0.0], [0.0, 4.257, 0.0], [-6.02, 8.514, 0.0], [-6.02, 2.838, 0.0], [2.007, 2.838, 0.0], [-2.007, 2.838, 0.0], [-6.02, 7.095, 2.007], [-2.007, 7.095, 2.007], [-10.033, 7.095, 2.007], [-2.007, 1.419, 2.007], [-8.027, 5.676, 2.007], [-4.013, 5.676, 2.007], [0.0, 0.0, 2.007], [0.0, 5.676, 2.007], [-8.027, 4.257, 4.013], [-4.013, 4.257, 4.013], [-8.027, 9.932, 4.013], [0.0, 4.257, 4.013], [-6.02, 8.514, 4.013], [-6.02, 2.838, 4.013], [2.007, 2.838, 4.013], [-2.007, 2.838, 4.013], [-6.02, 7.095, 6.02], [-2.007, 7.095, 6.02], [-10.033, 7.095, 6.02], [-2.007, 1.419, 6.02], [-8.027, 5.676, 6.02], [-4.013, 5.676, 6.02], [0.0, 0.0, 6.02], [0.0, 5.676, 6.02], [1.994, 2.666, 8.107], [-3.864, 9.88, 7.99], [-5.132, 2.328, 8.064], [-8.812, 10.484, 8.254], [-9.386, 4.814, 9.769], [-2.611, 2.502, 8.139], [-3.479, 4.821, 8.25], [0.318, 5.134, 8.547], [-5.718, 4.278, 9.437], [-5.298, 7.714, 8.377], [-0.048, 2.567, 9.564], [-1.852, 6.337, 9.662], [-7.367, 8.703, 9.736], [4.343, 5.467, 10.491], [-0.412, 4.771, 11.079], [-9.607, 7.187, 10.432], [-2.074, 1.04, 10.219], [-4.296, 6.32, 10.368], [-7.116, 6.167, 10.492], [-4.145, 2.416, 11.125], [-7.755, 3.112, 11.273], [2.118, 4.367, 11.354], [0.728, 2.272, 12.255], [-2.047, 7.033, 12.457], [-8.266, 8.309, 12.386], [-1.746, 2.776, 12.279], [-9.12, 5.14, 12.45], [-3.146, 4.75, 12.163], [-5.664, 7.444, 12.427], [-5.784, 4.441, 12.264], [-7.736, 11.029, 13.133], [0.556, 6.227, 13.07], [-4.234, 2.913, 14.041], [-3.565, 8.797, 14.045], [2.019, 4.242, 14.127], [-7.181, 6.235, 14.142], [-1.249, 4.674, 14.155], [-10.022, 6.867, 14.404], [-1.252, 1.45, 14.348], [-6.509, 9.109, 14.397], [-4.111, 5.875, 14.177], [-2.053, 6.932, 15.381], [-5.884, 4.473, 15.528], [-8.799, 4.845, 15.619], [0.598, 6.388, 15.614], [-8.546, 8.38, 15.675], [0.415, 2.949, 15.632], [-11.891, 5.333, 15.714], [-5.243, 7.383, 15.742], [-2.467, 3.283, 15.788], [-3.43, 8.661, 16.809], [-3.797, 5.382, 16.733], [-4.578, 2.628, 16.826], [-6.567, 9.27, 16.974], [-7.261, 6.414, 16.825], [2.077, 4.507, 16.812], [-10.182, 6.759, 16.948], [-0.865, 4.853, 16.84], [-1.217, 1.547, 16.948], [-8.821, 4.905, 18.261], [-5.283, 7.415, 18.263], [-5.785, 4.423, 18.217], [0.041, -0.164, 18.332], [-8.51, 8.205, 18.304], [0.856, 6.259, 18.292], [0.5, 3.003, 18.299], [-2.157, 6.749, 18.16], [-2.624, 3.598, 18.332], [-3.481, 8.626, 19.859], [-3.935, 5.593, 19.927], [-4.562, 2.416, 19.928], [-6.621, 9.367, 19.938], [-7.17, 6.297, 19.936], [2.19, 4.393, 20.022], [-10.157, 6.765, 19.971], [-0.802, 4.851, 19.954], [-1.258, 1.763, 20.036], [-8.65, 4.744, 21.378], [-5.4, 7.506, 21.3], [-5.852, 4.434, 21.179], [0.077, -0.083, 21.443], [-8.527, 8.291, 21.36], [0.801, 6.387, 21.375], [0.711, 2.822, 21.515], [-2.007, 6.446, 21.53], [-2.718, 3.646, 21.26]]}}], "notes_on_the_results": {"notes": ["at hole barriers under 0.02 eV the Fermi level is inside r²SCAN's own valence band, whose holes may hold the barrier up", "in all of its cells the two crystals have mixed, so the interface isn't abrupt: the barrier there is that of the mixed layer found, and not of the contact's own crystal and face, and the interface energy includes the heat of that reaction, as far as this thin cell and short search let it go", "the search could add or remove atoms at the chemical potentials given, as if from a reservoir, and the interface energy includes what that gained; had the two crystals been their only source, with pure elements left over, the same cells would give −0.07 J/m², or less if those elements reacted in turn"]}, "run_times": ["structure search with the learned potential PET-MAD, 6 runs (136 to 246 atoms): 607 to 1,549 s each on 16 vCPUs (AMD EPYC).", "r²SCAN relaxation in our DFT code, 2 runs (193 to 246 atoms): 311 to 1,434 s each on 60 vCPUs (Intel Xeon).", "r²SCAN single point in our DFT code (246 atoms): 917 s on 60 vCPUs (AMD EPYC).", "r²SCAN single point in our DFT code (193 atoms): 185 s on 60 vCPUs (Intel Xeon)."]}